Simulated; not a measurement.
{"formula": "MgSe", "space_group": "Fm-3m", "property": "lattice thermal conductivity", "of": {"temperature_K": 300}, "method": {"name": "the phonons' Boltzmann equation with three-phonon, four-phonon and isotope scattering, and wave-like tunnelling between branches, on forces from r²SCAN", "program": "The DFT code, phono3py 4.13 and FourPhonon 1.3, with our own scripts for the force constants", "known_error": "In our test of r²SCAN near 300 K on 44 crystals that are bonded in three dimensions, it lay typically 13% above single crystals' measured values and 50% above polycrystals', and one in ten was off by a factor of 2."}, "notes": ["The conductivity is a mean over directions, for the perfect lattice as it is at 0 K, whether or not that survives to this temperature.", "The force constants were fitted to the forces in 72 randomly displaced supercells, with Born charges found by perturbation theory with r²SCAN.", "The strongest bonds set the cubic forces' share, which says little of a loosely held atom.", "The carriers' medians are weighted by the heat that each mode carries, and that of the free path needn't be the product of the other two. These medians follow whichever modes still carry the heat, so more scattering can raise them.", "Branches are counted from the lowest at each wavevector.", "The phonons' mesh has 9,261 wavevectors, and a listed mode's share of the heat is that of all its equivalent wavevectors together. The modes nearest Γ also stand for the longer waves that the mesh misses, so their shares, and those of the lowest frequencies, depend on the mesh. The four-phonon rates are sampled at random, so the lifetime and share of a mode that is scattered mostly that way can be far off.", "Tunnelling between branches is in the conductivity, and is left out of the shares of the heat and of the medians.", "The grains' walls are taken to scatter every phonon.", "Wavevectors q are in the reciprocal axes of the conventional cell.", "The remaining notes are on the crystal's structure and ground state.", "A real form can lie above another if it is made at high pressure or temperature. DFT can also misrank two forms, as r²SCAN puts rutile above anatase, and hcp Co above bcc.", "The gap in r²SCAN is typically 20 to 30% too narrow, by our tests."], "structure": {"cell": {"a": 5.473}, "sites": [["Mg", "4a", 0, 0, 0], ["Se", "4b", 0.5, 0.5, 0.5]], "relaxed_in": "r²SCAN", "starting_structure": "a measured one from the Crystallography Open Database"}, "values": {"conductivity_W_per_m_K": 11, "isotopically_pure_conductivity_W_per_m_K": 11, "conductivity_in_100_nm_grains_W_per_m_K": 5.2, "frequency_below_which_heat_is_carried_in_100_nm_grains_cm-1": {"50%": 104, "90%": 156}, "percent_of_heat_by_the_lowest_three_branches_in_100_nm_grains": 92, "lattice_thermal_diffusivity_mm2_per_s": 5.6, "isochoric_heat_capacity_MJ_per_m3_K": 1.91, "heat_carriers": {"median_free_path_nm": 85, "median_speed_km_per_s": 3.2, "median_lifetime_ps": 25, "percent_of_heat_capacity_that_carries_half_the_heat": 0.39}, "frequency_below_which_heat_is_carried_cm-1": {"50%": 53, "90%": 139}, "percent_of_heat_by_frequency_cm-1": {"0 to 20": 19, "20 to 40": 25, "40 to 60": 10, "60 to 80": 8, "80 to 100": 9, "100 to 120": 10, "120 to 140": 9, "140 to 160": 5, "over 160": 4}, "percent_of_heat_by_branch": {"1": 24, "2": 42, "3": 30, "4": 0, "5": 0, "6": 3}, "modes_that_carry_the_most_heat": [{"branch": 3, "at": "q = (1/21, 1/21, 1/21)", "equivalent_wavevectors": 8, "frequency_cm-1": 28, "speed_km_per_s": 5.6, "lifetime_ps": 230, "percent_of_heat": 10.8}, {"branch": 2, "at": "q = (2/21, 2/21, 0)", "equivalent_wavevectors": 12, "frequency_cm-1": 27, "speed_km_per_s": 3.3, "lifetime_ps": 500, "percent_of_heat": 9.3}, {"branch": 1, "at": "q = (2/21, 0, 0)", "equivalent_wavevectors": 6, "frequency_cm-1": 19, "speed_km_per_s": 3.2, "lifetime_ps": 820, "percent_of_heat": 9.1}, {"branch": 2, "at": "q = (2/21, 0, 0)", "equivalent_wavevectors": 6, "frequency_cm-1": 19, "speed_km_per_s": 3.2, "lifetime_ps": 820, "percent_of_heat": 9.1}, {"branch": 2, "at": "q = (4/21, 2/21, 0)", "equivalent_wavevectors": 24, "frequency_cm-1": 42, "speed_km_per_s": 3.0, "lifetime_ps": 100, "percent_of_heat": 2.8}, {"branch": 1, "at": "q = (1/7, 1/21, 1/21)", "equivalent_wavevectors": 24, "frequency_cm-1": 31, "speed_km_per_s": 3.1, "lifetime_ps": 41, "percent_of_heat": 1.2}, {"branch": 1, "at": "q = (4/21, 0, 0)", "equivalent_wavevectors": 6, "frequency_cm-1": 37, "speed_km_per_s": 2.9, "lifetime_ps": 190, "percent_of_heat": 1.2}, {"branch": 2, "at": "q = (4/21, 0, 0)", "equivalent_wavevectors": 6, "frequency_cm-1": 37, "speed_km_per_s": 2.9, "lifetime_ps": 190, "percent_of_heat": 1.2}], "heat_capacity_weighted_anharmonic_linewidth_percent_of_frequency": 3.2, "cubic_forces_at_classical_thermal_displacements_percent_of_harmonic": 20, "four_phonon_percent_of_heat_carrying_phonons_scattering": 21, "tunnelling_percent_of_conductivity": 1}, "ground_state": {"method": "r²SCAN", "program": "dft", "energy_above_hull_meV_per_atom": 11, "magnetic_order": "none"}, "notes_on_the_results": {"notes": ["The conductivity would be 29% higher without four-phonon scattering, and unchanged in the relaxation-time approximation.", "Our own correction for the longest sound waves, which phono3py's mesh samples poorly, gives 14% of the conductivity.", "By the fitted force constants, the lowest optical mode at Γ is 183 cm⁻¹, with 76% of its kinetic energy on Mg and 24% on Se; and the lowest mode of the waves that double the cell, at X, is 88 cm⁻¹, moving the atoms mostly across the wavevector, with 70% of its kinetic energy on Se and 30% on Mg.", "A separate calculation of its harmonic spectrum, by frozen waves, found no imaginary mode at its own wavevectors.", "The remaining notes are on the crystal's structure and ground state.", "The crystal lies 11 meV per atom above another structure of this formula, one from the Materials Project in space group P6_3mc."]}, "run_times": {"this_property": ["Drawing of randomly displaced supercells: 1 s on 4 vCPUs (AMD EPYC).", "r²SCAN single point, 66 runs: from 10 s (18 atoms, 12 k-points) to 53 s (26 atoms, 18 k-points) on 4 vCPUs, summing to 25 min.", "r²SCAN single point, 10 runs: from 8 s (28 atoms, 18 k-points) to 20 s (30 atoms, 32 k-points) on 16 vCPUs (AMD EPYC), summing to 2.3 min.", "r²SCAN DFPT permittivity and Born charges with their ground state (2 atoms, 6×6×6 k-mesh, further k-points of its own for the field's response): 7 s on 4 vCPUs (AMD EPYC).", "phono3py and FourPhonon, phonon Boltzmann transport with three-phonon scattering and randomly sampled four-phonon processes, after a fit of force constants to given forces (2 atoms, 9,261 three-phonon q-points): 91 s on 16 vCPUs (Intel Xeon).", "Together these used 2.7 vCPU-hours."]}}